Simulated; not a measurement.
{"formula": "ScCu3Ga2", "space_group": "P6_3/mmc", "property": "orbital make-up of the electronic states", "method": {"name": "r²SCAN, with Löwdin's projections of the states", "program": "our DFT code", "known_error": "In our tests on 61 crystals, our DFT code and VASP agreed within 0.05 eV on a centre and 1 point on a share nine times in ten, but another choice of orbitals often changes a share by 10 to 60% of itself, and typically moves a centre by 0.1 eV, or by 0.3 for an early metal's d and 0.7 for a metal's p."}, "notes": ["Our DFT code projects the states on free atoms' orbitals, made orthogonal by Löwdin's method, and our own script averages over energy, so counts and shares are approximate.", "A shell's centre is the mean energy of the middle 80% of its filled states, over all its element's atoms, and its marks are the means around their 10% and 90% points. Its count includes its share of the bonds, so a formally empty shell has one too.", "Energies are from the Fermi level, and states are counted down to −12 eV, or −17 for Sc 3d, Ga 4s and Ga 4p. A shell may have gaps between its marks, so its centre is a mean and needn't be a level. Weight in a distant band can pull a mark far out, and the centre too.", "Densities of states are of both spins, and are converged to about 5%, except beside narrow peaks and in dips. Those at the Fermi level are averaged over about 0.1 eV, so beside a steep edge they take in its tail.", "The rest of the states lies in shells that aren't named, such as most elements' outer s, or in no orbital, as between the atoms. Most metals' empty p shells aren't projected on, so their neighbours' counts and shares take in part of that weight.", "The d shell of Sc is wide enough to take in part of the neighbours' states, so its weight in the filled states and at the Fermi level can be too high."], "structure": {"cell": {"a": 4.132, "c": 11.703}, "sites": [["Sc", "2b", 0, 0, 0.25], ["Cu", "2a", 0, 0, 0], ["Cu", "4f", "1/3", "2/3", 0.1363], ["Ga", "4f", "1/3", "2/3", 0.587]], "relaxed_in": "r²SCAN", "starting_structure": "a calculated one from the Alexandria database"}, "values": {"filled_shells": {"Sc 3d": {"electrons_per_atom": 2.0, "centre_eV": -2.11, "lower_mark_eV": -5.5, "upper_mark_eV": -0.3}, "Cu 3d": {"electrons_per_atom": 9.7, "centre_eV": -3.6, "lower_mark_eV": -4.5, "upper_mark_eV": -2.7}, "Ga 4s": {"electrons_per_atom": 1.3, "centre_eV": -6.82, "lower_mark_eV": -9.8, "upper_mark_eV": -1.9}, "Ga 4p": {"electrons_per_atom": 2.6, "centre_eV": -3.51, "lower_mark_eV": -7.5, "upper_mark_eV": -0.7}}, "states_at_the_fermi_level_per_eV_per_atom": 0.3, "mean_states_per_eV_per_atom_in_ranges_from_the_fermi_level": {"−1.5 to 0 eV": 0.39, "−0.3 to 0 eV": 0.37, "0 to 0.3 eV": 0.29, "0 to 1.5 eV": 0.38}, "shares_at_the_fermi_level_percent": {"Sc 3d": 36, "Ga 4p": 35, "Cu 3d": 14, "Ga 4s": 3, "the rest": 12}, "states_at_the_fermi_level_per_eV_per_atom_of_its_element": {"Sc 3d": 0.65, "Cu 3d": 0.082, "Ga 4s": 0.029, "Ga 4p": 0.32}}, "ground_state": {"method": "r²SCAN", "program": "our DFT code", "energy_above_hull_meV_per_atom": 35, "magnetic_order": "none"}, "notes_on_the_results": {"notes": ["Within 1.5 eV of the Fermi level the density of states, per eV and atom and averaged over about 0.1 eV, is highest (0.56) at +1.10 eV. Within 1.5 eV of the Fermi level it is lowest (0.28) at +0.15 eV."]}, "run_times": {"this_property": ["Our DFT code, r²SCAN single point with density of states (12 atoms, 300 k-points, 1,944-point k-mesh for the density of states): 17 s on 16 vCPUs (AMD EPYC)."]}}